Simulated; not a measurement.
{"formula": "LaNi2Ga5", "space_group": "Immm", "property": "electron–phonon coupling and superconductivity", "method": {"name": "Harmonic phonons and their coupling to the electrons by linear response in r²SCAN, without spin–orbit coupling, and then the isotropic Eliashberg equations, with an assumed μ* of 0.13, the conventional value (arXiv:cond-mat/9604124), which we take at the phonons' root mean square energy", "program": "dft", "known_error": "In our tests on 39 superconductors it gave 0.3 to 5.5 times the measured transition temperature, and typically 1.3 times, on 20 its λ was typically 1.5 times the value inferred from experiment, and a few metals that hardly superconduct, or don't, got transitions of up to 12 K."}, "notes": ["The mesh of phonons stands for a supercell 12 Å wide. The electrons' smearing of 0.4 eV, with which the phonons were calculated, can hide a weak charge-density wave. For the sums over the Fermi surface, the phonons and their coupling were interpolated onto a much denser mesh.", "A transition temperature of zero means that none was found down to 0.1 K."], "caution": "Some of these results are doubtful; see the notes after them.", "values": {"electron_phonon_coupling_lambda": 0.35, "lambda_by_the_element_that_moves": {"La": 0.07, "Ni": 0.06, "Ga": 0.22}, "three_lowest_branches_share_of_lambda_percent": 27, "most_strongly_coupled_share_of_the_zone_that_gives_half_of_lambda_percent": 45, "superconducting_temperature_K": 0.0, "superconducting_temperature_at_other_mu_star_K": {"0.10": 0.25, "0.16": 0}, "superconducting_temperature_anisotropic_K": 0.0, "sommerfeld_coefficient_with_phonon_enhancement_mJ_per_K2_per_mol_of_formula_units": 8.0, "states_of_both_spins_at_fermi_level_per_eV_per_atom": 0.31, "plasma_energy_eV": 5.0, "root_mean_square_fermi_speed_1e6_m_per_s": 0.72, "coupling_weighted_logarithmic_mean_phonon_energy_meV": 13, "coupling_weighted_root_mean_square_phonon_energy_meV": 16, "lambda_times_mean_square_phonon_energy_meV2": 89, "phonon_energy_below_which_half_of_lambda_lies_meV": 13, "highest_phonon_energy_meV": 41}, "structure": {"cell": {"a": 4.021, "b": 6.897, "c": 9.697}, "sites": [["La", "2a", 0, 0, 0], ["Ni", "4j", 0.5, 0, 0.2662], ["Ga", "2d", 0.5, 0, 0.5], ["Ga", "8l", 0, 0.1916, 0.3423]], "relaxed_in": "r²SCAN", "starting_structure": "a calculated one, made by putting other elements into a structure from the Materials Project or the Crystallography Open Database and relaxing it with the learned potential PET-OMat"}, "ground_state": {"method": "r²SCAN", "program": "dft", "energy_above_hull_meV_per_atom": 7, "magnetic_order": "none"}, "notes_on_the_results": {"notes": ["With an eighth of the points on the mesh for the Fermi surface, λ comes out 1% lower. The full mesh's density of states is within 3% of the converged one. The phonons' own mesh wasn't refined. At q = (0.5, 0, 0.5) and q = (0.5, 0.5, 0) in the reciprocal axes of the cell that is given, where a distortion would double the primitive cell, the phonons are merely interpolated, so an instability there could be missed."]}, "run_times": {"this_property": ["r²SCAN single point, 2 runs (8 atoms): 7 s (72 k-points) and 24 s (675 k-points) on 4 vCPUs (Intel Xeon).", "r²SCAN relaxation (8 atoms, 288 k-points, 3 steps): 8 s on 16 vCPUs (Intel Xeon).", "r²SCAN DFPT electron–phonon coupling with its ground state, Boltzmann resistivity and Eliashberg equations (8 atoms, 324 k-points, 12-point q-mesh, 6,144-point fine k- and q-mesh): 26 min on 60 vCPUs (Intel Xeon).", "Together these used 26 vCPU-hours."]}}